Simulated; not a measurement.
{"formula": "Ba5SrO6", "space_group": "C2/m", "property": "point defect", "of": {"defect": "La on Ba's site", "site": ["Ba", "4g", 0, 0.3355, 0]}, "method": {"name": "DD-RSH-CAM supercell at one k-point, with the atoms held where r²SCAN left them after a search in PBEsol, and corrected for its size", "program": "VASP 6.6.1, with our DFT code for the band gap and the permittivities, and pydefect 0.10.1 for the correction", "known_error": "Seventeen donors' levels were 0.19 eV from measured ones on average, but the six deeper than 0.1 eV were 0.4 off and the worst 1.7."}, "notes": ["Charges from +1 to −1 were calculated, in a supercell of 48 atoms whose images lie 10.3 Å apart. There, at one mean-value k-point, away from Γ, VASP relaxed twelve defect structures with PBEsol, and then, with r²SCAN, the best at each charge that the defect held. A relaxation stops, often at its first step in the second functional, once it is predicted to gain under 4 meV more in the first or 8 meV in the second, and that gain is counted. One that runs out of steps may have up to 50 meV left. The size correction (after Kumagai and Oba) uses a static permittivity of 47 to 50 by axis. Of three sites it is on the one that is lowest at a charge of +1, by 0.02 and 0.03 eV in PBEsol. Its other charges were started only there, and on another site its levels may differ.", "Only the nearest neighbours are listed, so longer bonds may be left out.", "The remaining notes are on the crystal's structure and ground state.", "The gap in r²SCAN is typically 20 to 30% too narrow, by our tests."], "caution": "Some of these results are doubtful; see the notes after them.", "values": {"host_band_gap_eV": 4.78, "stable_charges": [1, 0], "transition_levels": [{"charges": "+1/0", "above_valence_band_eV": 4.78, "below_conduction_band_eV": 0.0, "kind": "shallow donor"}]}, "structure": {"cell": {"a": 6.717, "b": 11.636, "c": 6.706, "beta": 109.49}, "sites": [["Ba", "2a", 0, 0, 0], ["Ba", "4g", 0, 0.3355, 0], ["Ba", "4h", 0, 0.1672, 0.5], ["Sr", "2d", 0, 0.5, 0.5], ["O", "4i", 0.2611, 0, 0.7452], ["O", "8j", 0.2415, 0.3398, 0.7439]], "relaxed_in": "r²SCAN", "starting_structure": "a calculated one from the Alexandria database"}, "ground_state": {"method": "r²SCAN", "program": "our DFT code", "energy_above_hull_meV_per_atom": 13, "magnetic_order": "none"}, "notes_on_the_results": {"notes": ["VASP then ran DD-RSH-CAM on two of the defect's structures and on the perfect cell, with the atoms held. Those are the states that were stable in r²SCAN or might become so, with any other spin that lay lowest in PBEsol but that neither of the two could hold, and the hybrid hasn't tested any other charge. The valence-band top is the perfect cell's highest level, moved by r²SCAN's step from its k-point to the true top, and the gap of 4.8 eV is DD-RSH-CAM's by our DFT code. DD-RSH-CAM's share of exact exchange falls from 100% at short range to 26% at long range, which is the inverse of the crystal's electronic permittivity, and is half way between at 0.4 Å.", "As the Fermi level rises through the gap, the defect's charge goes from +1 to 0. (+1/0) is shallow: no deeper state of its electron was found, and a hydrogen-like model with a calculated band mass of 0.48 free-electron masses binds it by under 0.01 eV. No negative state was found to be stable in the gap.", "Counting from the valence-band top, the study from r²SCAN's energies, in HSE06's gap of 3.5 eV, has (+1/0) shallow, under 0.01 eV from the conduction-band bottom by a hydrogen-like model.", "At a charge of +1, it has 6 O at 2.48 to 2.51 Å, where Ba had 6 O at 2.71 to 2.85 Å.", "In DD-RSH-CAM some of the charge is in a band at a charge of 0, so that state is left out.", "Where La has a partly filled d or f shell, its levels are less sure, since its structures and spins come from semilocal functionals, and a hybrid too can misplace such a shell. At a charge of −1 the extra electrons spread widely from each of the search's usual starting structures that settled in PBEsol, whose conduction band lies too low. So four distorted starting structures were relaxed again at a k-point where that band lies 0.42 eV higher. None gave a settled structure with those electrons localised in the gap. A DX centre isn't ruled out.", "These further numbers aren't settled. A state at a charge of 0 isn't counted, since some of the charge is in a band. If it is counted, then by DD-RSH-CAM's own states, at +1 and 0, (+1/0) lies 0.10 eV below the conduction-band bottom. The energy of so spread an electron depends on the cell. At its one k-point, the perfect crystal's lowest empty level lies 0.43 eV above the conduction-band bottom, and the electron gains up to 0.46 eV by exchange with itself.", "A shallow level's depth isn't the hybrid's own, since the model takes its mass and permittivity from the study in r²SCAN. In our tests on nine oxides of Zn, Cd or main-group metals, DD-RSH-CAM's gap was always wider than the measured one, by 0.7 eV on average. So this gap may be too wide, and levels may lie nearer one edge or both than is given."]}, "run_times": {"this_property": ["Our DFT code, r²SCAN DFPT permittivity and Born charges with their ground state (12 atoms, 4×4×4 k-mesh, further k-points of its own for the field's response): 17 s on 16 vCPUs (AMD EPYC).", "Our DFT code, RPA@r²SCAN dielectric matrix at one q-point with its ground state (12 atoms, 3 k-points, 1,031 empty bands, 150 eV screening cutoff): 17 s on 16 vCPUs (AMD EPYC).", "Our DFT code, DD-RSH-CAM single point (12 atoms, 36 k-points): 59 s on 16 vCPUs (AMD EPYC).", "Our DFT code, DD-RSH-CAM's screened stand-in single point with band energies (12 atoms, 36 k-points, bands at 1 k-point): 68 s on 16 vCPUs (AMD EPYC).", "Our DFT code, r²SCAN single point (12 atoms, 36 k-points): 8 s on 4 vCPUs (Intel Xeon 6975P-C).", "Our DFT code, HSE06 single point with band energies (12 atoms, 36 k-points, bands at 1 k-point): 40 s on 16 vCPUs (AMD EPYC).", "Our DFT code, r²SCAN single point with band energies (12 atoms, 100 k-points, bands at 4 k-points): 15 s on 4 vCPUs (Intel Xeon Platinum 8124M).", "Our DFT code, r²SCAN DFPT Γ-point phonons, permittivity and Born charges with their ground state (12 atoms, 4×4×4 k-mesh, further k-points of its own for the field's response): 95 s on 4 vCPUs (Intel Xeon 6975P-C).", "pydefect, finite-size charge corrections, 12 runs: 2 s each on 4 vCPUs (AMD EPYC), summing to 24 s.", "Its runs, timed or not, include those on the perfect crystal, and the semilocal search for the defect's structures."]}}